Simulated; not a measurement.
{"formula": "MnNi2PdN", "space_group": "P4/mmm", "property": "relaxed structure and formation energy", "method": {"name": "r²SCAN", "program": "dft", "known_error": "On magnetic metals in our tests, it missed measured formation enthalpies by 0.08 eV per atom and volumes by 2% on average. Its competing phases and elements may have used any of our builds. Put on one zero, their energies agreed within 0.13 meV per atom in nine of ten, but about one magnetic run in fifty ended in another state."}, "notes": ["A learned potential took the relaxation's first steps, and DFT finished it. No distortion of lower symmetry was looked for, except any that an order of spins or orbitals brings, so the crystal may be unstable against one.", "The hull is built from a list of measured and predicted phases of these elements, in the same method. Most of those were relaxed by a learned potential and then loosely by DFT, which in a few left the potential's cell as it was.", "In our tests the cohesive energies of 22 transition metals missed by 0.4 eV per atom on average, and a compound carries its elements' errors in proportion.", "The states at the Fermi level are averaged over about 0.1 eV.", "Our list of phases has no other structure of this formula, so none was compared.", "r²SCAN can give a metal moments that are too large, or that the real one lacks, and can choose the wrong order."], "caution": "Some of these results are doubtful; see the notes after them.", "values": {"formation_energy_eV_per_atom": -0.261, "energy_above_hull_meV_per_atom": 0, "cohesive_energy_eV_per_atom": 4.55, "band_gap_eV": 0.0, "states_at_fermi_level_per_eV_per_atom": 0.57, "unenhanced_sommerfeld_coefficient_mJ_per_K2_per_mol_of_atoms": 1.33, "density_g_per_cm3": 8.62, "volume_Å3_per_atom": 11.28, "magnetic_order": "ferromagnetic", "kind_of_order_is_decided_in_this_method": false, "net_moment_μB_per_formula_unit": 4.97, "dimensions_of_bonding": 3, "is_polar": false, "nearest_neighbours_Å": {"Ni–N": 1.89, "Mn–N": 1.97, "Mn–Pd": 2.68}, "neighbours": {"Mn": "2 N at 1.97 Å (180° apart), 4 Pd at 2.68 Å and 8 Ni at 2.73 Å", "Ni": "2 N at 1.89 Å (180° apart), 4 Ni at 2.68 Å, 4 Mn at 2.73 Å and 4 Pd at 2.73 Å", "Pd": "4 Mn at 2.68 Å and 8 Ni at 2.73 Å [cuboctahedron]", "N": "4 Ni at 1.89 Å and 2 Mn at 1.97 Å [NNi₄Mn₂ octahedron]"}, "shortest_distances_of_other_pairs_Å": {"Mn–Mn": 3.78, "Pd–Pd": 3.78}, "lowest_mixture_of_other_formulas": [{"formula": "Ni", "share_of_atoms": 0.35}, {"formula": "MnPd2", "space_group": "Pnma", "share_of_atoms": 0.3, "formation_energy_eV_per_atom": -0.454, "structure_is_from": "the Materials Project"}, {"formula": "NiMn2N2", "space_group": "I4/mmm", "share_of_atoms": 0.25, "formation_energy_eV_per_atom": -0.473, "structure_is_from": "the Materials Project"}, {"formula": "N2", "space_group": "Pa-3", "share_of_atoms": 0.1, "formation_energy_eV_per_atom": -0.016, "structure_is_from": "the Materials Project"}], "energy_above_that_mixture_meV_per_atom": -5}, "structure": {"cell": {"a": 3.784, "c": 3.939}, "sites": [["Mn", "1a", 0, 0, 0], ["Ni", "2e", 0, 0.5, 0.5], ["Pd", "1c", 0.5, 0.5, 0], ["N", "1b", 0, 0, 0.5]], "relaxed_in": "r²SCAN", "before_relaxation": {"source": "a calculated one from the Alexandria database", "space_group": "P4/mmm", "cell": {"a": 3.805, "c": 3.943}, "sites": [["Mn", "1a", 0, 0, 0], ["Ni", "2e", 0, 0.5, 0.5], ["Pd", "1c", 0.5, 0.5, 0], ["N", "1b", 0, 0, 0.5]]}}, "notes_on_the_results": {"notes": ["The formation energy is relative to antiferromagnetic δ-Mn (lower in r²SCAN than its usual form), ferromagnetic fcc Ni, fcc Pd (ferromagnetic in r²SCAN, unlike the real metal; the moments lower that metal by about 10 meV per Pd atom) and N₂ molecules.", "The relaxed crystal is itself among the listed phases, one from OQMD.", "The magnetic order is undecided, since the lowest states are too close to rank with confidence."]}, "run_times": {"relaxation_and_ground_state": ["The learned potential PET-OMat, first guess at the structure, which DFT may not use (5 atoms): 7 s on 4 vCPUs (Intel Xeon).", "r²SCAN single point, 11 runs (spin-polarised): from 6 s (5 atoms, 150 k-points) to 22 s (5 atoms, 1,792 k-points) on 4 vCPUs (AMD EPYC), summing to 2.7 min.", "r²SCAN single point, 3 runs (spin-polarised): from 17 s (20 atoms, 192 k-points, light settings) to 49 s (20 atoms, 448 k-points) on 16 vCPUs (AMD EPYC), summing to 85 s.", "r²SCAN relaxation (5 atoms, 686 k-points, spin-polarised, 6 steps): 19 s on 4 vCPUs (AMD EPYC).", "r²SCAN relaxation, 2 runs (spin-polarised): 18 s (10 atoms, 320 k-points, 5 steps) and 46 s (20 atoms, 180 k-points, 8 steps) on 16 vCPUs (AMD EPYC).", "r²SCAN single point with band energies (5 atoms, 1,792 k-points, bands at 322 k-points, spin-polarised): 11 s on 16 vCPUs (AMD EPYC).", "Together these used 55 vCPU-minutes."]}}